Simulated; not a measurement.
{"formula": "PbIBr", "space_group": "Pnma", "property": "point defect", "of": {"defect": "Tm on Pb's site"}, "method": {"name": "DD-RSH-CAM supercell at one k-point, with the atoms held where r²SCAN+rVV10 left them after a search in PBEsol, and corrected for its size, with the 4f electrons of Tm held in the core, as many as Tm³⁺ has", "program": "VASP 6.6.1, with our DFT code for the band gap and the permittivities, and pydefect 0.10.1 for the correction", "known_error": "This sort of defect wasn't checked systematically, but donors' levels deeper than 0.1 eV were 0.4 eV from measured ones on average, and anion vacancies' 0.2 eV; any level at which the 4f shell of Tm gains or loses an electron is missing, and so is any charge that needs one."}, "notes": ["Charges from +1 to −1 were calculated, in a supercell of 48 atoms whose images lie 12.4 Å apart. There, at one mean-value k-point, away from Γ, VASP relaxed twelve defect structures with PBEsol, and then, with r²SCAN+rVV10, the best at each charge that the defect held. A relaxation stops, often at its first step in the second functional, once it is predicted to gain under 4 meV more in the first or 8 meV in the second, and that gain is counted. One that runs out of steps may have up to 50 meV left. The size correction (after Kumagai and Oba) uses a static permittivity of 22 to 60 by axis.", "VASP then ran DD-RSH-CAM on four of the defect's structures and on the perfect cell, with the atoms held. Those are the states that were stable in r²SCAN or might become so, and the hybrid hasn't tested any other charge. The valence-band top is the perfect cell's highest level, moved by r²SCAN's step from its k-point to the true top, and the gap of 3.6 eV is DD-RSH-CAM's by our DFT code. These values leave out spin–orbit coupling, which narrows the ground state's gap by 0.75 eV. DD-RSH-CAM's share of exact exchange falls from 100% at short range to 16% at long range, which is the inverse of the crystal's electronic permittivity, and is half way between at 0.4 Å.", "The 4f electrons of Tm are held in the core, so any band edge, level or trapping that they would bring is left out.", "This Tm has its usual valence at a charge of +1, so at −1 the last electrons may be trapped on the host's atoms beside it. Only the nearest neighbours are listed, so longer bonds may be left out.", "The remaining notes are on the crystal's structure and ground state.", "Without spin–orbit coupling, the gap in r²SCAN+rVV10 of a halide of Tl or Pb is typically about 10% too narrow.", "With spin–orbit coupling a gap in r²SCAN+rVV10 is usually too narrow, so it needn't be nearer the real one than the gap without."], "structure": {"cell": {"a": 8.664, "b": 4.443, "c": 10.485}, "sites": [["Pb", "4c", 0.1639, 0.25, 0.1546], ["I", "4c", 0.0004, 0.25, 0.6708], ["Br", "4c", 0.3428, 0.25, 0.4464]], "relaxed_in": "r²SCAN+rVV10", "starting_structure": "a calculated one from the Materials Project"}, "values": {"host_band_gap_eV": 3.62, "stable_charges": [1, -1], "transition_levels": [{"charges": "+1/-1", "above_valence_band_eV": 3.11, "below_conduction_band_eV": 0.52}]}, "ground_state": {"method": "r²SCAN+rVV10", "program": "our DFT code", "energy_above_hull_meV_per_atom": 0, "magnetic_order": "none"}, "notes_on_the_results": {"notes": ["As the Fermi level rises through the gap, the defect's charge goes from +1 to −1. (+1/−1) lies 3.11 eV above the valence-band top and 0.52 eV below the conduction-band bottom. It takes more than one electron at once (negative U), and there the charge 0 lies 0.22 eV higher.", "Counting from the valence-band top, the study from r²SCAN+rVV10's energies, in HSE06's gap of 3.3 eV, has (+1/−1) at 2.85 eV. That puts (+1/−1) 0.41 eV below HSE06's conduction-band bottom.", "At a charge of +1, it has 4 Br at 2.82 to 3.55 Å and 4 I at 3.06 to 3.39 Å, where Pb had 4 Br at 2.98 to 3.43 Å and 4 I at 3.21 to 3.66 Å. At a charge of −1, it has 3 Br at 2.79 to 2.83 Å and 4 I at 2.99 to 3.75 Å, where Pb had 4 Br at 2.98 to 3.43 Å and 4 I at 3.21 to 3.66 Å (of which 1 Br is now 3.93 Å away), and lies 0.3 Å off the site, and one I atom has moved 0.9 Å towards the defect's site."]}, "run_times": {"this_property": ["Our DFT code, r²SCAN DFPT permittivity and Born charges with their ground state (12 atoms, 40 k-points, further k-points of its own for the field's response): 29 s on 4 vCPUs (AMD EPYC 9R05).", "Our DFT code, RPA@r²SCAN dielectric matrix at one q-point with its ground state (12 atoms, 2 k-points, 1,684 empty bands, 150 eV screening cutoff): 35 s on 16 vCPUs (AMD EPYC).", "Our DFT code, DD-RSH-CAM single point (12 atoms, 45 k-points): 82 s on 16 vCPUs (AMD EPYC).", "Our DFT code, DD-RSH-CAM's screened stand-in single point with band energies (12 atoms, 45 k-points, bands at 8 k-points): 5.8 min on 16 vCPUs (Intel Xeon).", "Our DFT code, r²SCAN single point, 2 runs (12 atoms): 7 s (45 k-points) and 16 s (108 k-points) on 4 vCPUs (AMD EPYC).", "Our DFT code, r²SCAN single point with band energies, 3 runs (12 atoms): from 15 s (45 k-points, bands at 64 k-points) to 43 s (72 k-points, bands at 4 k-points) on 4 vCPUs, summing to 81 s.", "Our DFT code, r²SCAN single point with band energies (12 atoms, 45 k-points, bands at 27 k-points): 3 s on one H100 GPU.", "Our DFT code, HSE06 single point with band energies (12 atoms, 45 k-points, bands at 7 k-points): 3.0 min on 16 vCPUs (Intel Xeon).", "Our DFT code, r²SCAN DFPT Γ-point phonons, permittivity and Born charges with their ground state (12 atoms, 45 k-points, 84-point k-mesh for the density and further k-points of its own for the field's response): 6 s on one H100 GPU.", "Our DFT code, r²SCAN DFPT Γ-point phonons with their ground state (12 atoms, 96 k-points): 46 s on 16 vCPUs (AMD EPYC).", "pydefect, finite-size charge corrections, 21 runs: 2 to 3 s each on 4 vCPUs, summing to 51 s.", "Its runs, timed or not, include those on the perfect crystal, and the semilocal search for the defect's structures."]}}